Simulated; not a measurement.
{"formula": "Nb3V2Mo", "space_group": "Cmmm", "property": "electric field gradients and quadrupole couplings", "method": {"name": "r²SCAN", "program": "dft", "known_error": "In our tests on 74 crystals, none a known magnet or with a U, 83 quadrupole couplings lay typically 10% from the measured ones, but small ones can be far off, and in four salts with nearly degenerate d orbitals Fe's Mössbauer splittings were mostly 1.6 to 3 times too large."}, "notes": ["The gradients are for atoms at rest. Vzz is the tensor's principal value of largest size. A coupling is the size of eQVzz/h, for the isotope's tabulated quadrupole moment Q (Stone, IAEA, INDC(NDS)-0833, 2021). A site's number counts its element's sites in the structure's order.", "The remaining notes are on the crystal's structure and ground state.", "r²SCAN can give a metal moments that are too large, or that the real one lacks, and can choose the wrong order.", "r²SCAN's large moments on V made several metals' volumes over 5% too large in our tests."], "caution": "Some of these results are doubtful; see the notes after them.", "values": {"sites": {"Nb1": {"Vzz_1e21_V_per_m2": 2.79, "asymmetry": 0.78, "Vzz_axis": "along a", "isotope": "93Nb", "quadrupole_coupling_size_MHz": 21.6, "highest_NQR_line_MHz": 3.42}, "Nb2": {"Vzz_1e21_V_per_m2": -1.08, "asymmetry": 0.62, "isotope": "93Nb", "quadrupole_coupling_size_MHz": 8.34, "highest_NQR_line_MHz": 1.35}, "V1": {"Vzz_1e21_V_per_m2": -0.58, "asymmetry": 0.06, "isotope": "51V", "quadrupole_coupling_size_MHz": 0.731, "highest_NQR_line_MHz": 0.157}, "V2": {"Vzz_1e21_V_per_m2": 0.14, "asymmetry": 0.78, "isotope": "51V", "quadrupole_coupling_size_MHz": 0.175, "highest_NQR_line_MHz": 0.035}, "V3": {"Vzz_1e21_V_per_m2": 0.34, "asymmetry": 0.71, "isotope": "51V", "quadrupole_coupling_size_MHz": 0.427, "highest_NQR_line_MHz": 0.087}, "Mo": {"Vzz_1e21_V_per_m2": 1.64, "asymmetry": 0.61, "isotope": "95Mo", "quadrupole_coupling_size_MHz": 0.871, "highest_NQR_line_MHz": 0.246}}}, "structure": {"cell": {"a": 4.505, "b": 13.602, "c": 6.393}, "sites": [["Nb", "4k", 0, 0, 0.2519], ["Nb", "8n", 0, 0.3322, 0.2511], ["V", "2b", 0.5, 0, 0], ["V", "2c", 0.5, 0, 0.5], ["V", "4i", 0, 0.1676, 0], ["Mo", "4j", 0, 0.1646, 0.5]], "relaxed_in": "r²SCAN", "starting_structure": "a calculated one from the Alexandria database"}, "ground_state": {"method": "r²SCAN", "program": "dft", "energy_above_hull_meV_per_atom": 55, "magnetic_order": "antiferromagnetic"}, "notes_on_the_results": {"notes": ["By Löwdin's projections, Nb1's d orbitals hold 4.43 electrons, and dxy + dx²−y² − (dxz + dyz)/2 − dz² is +0.01, with z along the axis of Vzz; Nb2's d orbitals hold 4.39 electrons, and dxy + dx²−y² − (dxz + dyz)/2 − dz² is −0.01, with z along the axis of Vzz. These counts move charge from anions to cations, so they compare only between sites with like neighbours, and to about 0.03 electron. A positive imbalance makes Vzz more positive, but uneven p orbitals, which aren't counted, often outweigh it.", "At V1, V2, V3 and Mo, a coarser mesh of k-points may change the gradient by up to a quarter, or by 0.04 × 10²¹ V/m² where it is small.", "The gradients are those of the magnetic state, whose order, uneven filling of the orbitals or slight distortion can give a site a gradient or an asymmetry that the structure's symmetry forbids. Where it makes a site's atoms differ, the largest is given. Vzz runs from +1.28 to +2.79 at Nb1 and from −1.08 to +0.69 at Nb2. An NQR line leaves out the hyperfine field of that order, which would split it.", "The remaining notes are on the crystal's structure and ground state.", "In its magnetic order, a distortion shifts atoms by up to 0.01 Å, which is averaged out in the structure that is given."]}, "run_times": {"this_property": ["r²SCAN single point with electric field gradients, 2 runs (24 atoms, spin-polarised): 2.5 min (288 k-points) and 5.0 min (576 k-points) on 16 vCPUs (AMD EPYC).", "r²SCAN single point (24 atoms, 288 k-points, spin-polarised): 3.8 min on 16 vCPUs (AMD EPYC).", "Together these used 3.0 vCPU-hours."]}}